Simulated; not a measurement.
{"formula": "Ra2CdB6O12", "space_group": "R-3", "property": "relaxed structure and formation energy", "method": {"name": "r²SCAN", "program": "dft", "known_error": "On oxides and halides in our tests, it missed measured formation enthalpies by 0.07 eV per atom and volumes by 1% on average."}, "notes": ["A learned potential took the relaxation's first steps, and DFT finished it. No distortion of lower symmetry was looked for, except any that an order of spins or orbitals brings, so the crystal may be unstable against one.", "The values with spin–orbit coupling rest on a further run, with no atom moved. All the others leave it out.", "The hull is built from a list of measured and predicted phases of these elements, in the same method. Most of those were relaxed by a learned potential and then loosely by DFT, which in a few left the potential's cell as it was.", "A label such as O1 counts that element's sites, in the structure's order.", "The formation energy is relative to bcc Ra, hcp Cd, α-rhombohedral B and O₂ molecules.", "Our list of phases has no other structure of this formula, so none was compared.", "Nearly all the compounds of Ra from which the hull is built are copies of like elements' compounds, so a missing competing phase is likelier than usual.", "Radium has no stable isotope, so this crystal is radioactive.", "The gap in r²SCAN is typically 20 to 30% too narrow, by our tests."], "values": {"formation_energy_eV_per_atom": -2.677, "energy_above_hull_meV_per_atom": 0, "cohesive_energy_eV_per_atom": 6.26, "band_gap_eV": 4.94, "gap_is_direct": false, "least_direct_gap_eV": 5.33, "density_g_per_cm3": 5.14, "volume_Å3_per_atom": 12.63, "magnetic_order": "none", "formation_energy_with_spin_orbit_eV_per_atom": -2.676, "band_gap_with_spin_orbit_eV": 4.93, "least_direct_gap_with_spin_orbit_eV": 5.28, "dimensions_of_bonding": 3, "is_polar": false, "nearest_neighbours_Å": {"B–O": 1.32, "Cd–O": 2.32, "Ra–O": 2.85}, "neighbours": {"Ra": "9 O (3 at 2.85, 3 at 2.91 and 3 at 3.01 Å) [3 more O at 3.73 Å]", "Cd": "6 O at 2.32 Å [CdO₆ octahedron, angles 84 to 96°]", "B": "3 O (1 at 1.32, 1 at 1.40 and 1 at 1.41 Å)", "O1": "1 B at 1.32 Å, 1 Cd at 2.32 Å (B–O–Cd 119°) and 2 Ra at 2.85 and 2.91 Å", "O2": "2 B at 1.40 and 1.41 Å (124° apart) and 1 Ra at 3.01 Å"}, "shortest_distances_of_other_pairs_Å": {"Ra–Cd": 3.69}, "lowest_mixture_of_other_formulas": [{"formula": "RaB2O4", "space_group": "R-3c", "share_of_atoms": 0.518, "formation_energy_eV_per_atom": -2.853, "structure_is_by_analogy": true}, {"formula": "Ra2B10O17", "space_group": "P-1", "share_of_atoms": 0.307, "formation_energy_eV_per_atom": -2.749, "structure_is_by_analogy": true}, {"formula": "Cd3(BO3)2", "space_group": "Pnnm", "share_of_atoms": 0.175, "formation_energy_eV_per_atom": -1.921, "structure_is_from": "the Materials Project"}], "energy_above_that_mixture_meV_per_atom": -19}, "structure": {"cell": {"a": 7.268, "c": 17.393}, "sites": [["Ra", "6c", 0, 0, 0.2121], ["Cd", "3a", 0, 0, 0], ["B", "18f", 0.0511, 0.2172, 0.5868], ["O", "18f", 0.009, 0.7578, 0.0845], ["O", "18f", 0.0484, 0.2089, 0.4113]], "relaxed_in": "r²SCAN", "before_relaxation": {"source": "a guess, made by putting other elements into another crystal's structure, with its cell estimated from like compounds, by learned potentials and a fit to DFT's volumes", "space_group": "R-3", "cell": {"a": 7.251, "c": 17.666}, "sites": [["Ra", "6c", 0, 0, 0.2104], ["Cd", "3a", 0, 0, 0], ["B", "18f", 0.0484, 0.2172, 0.5881], ["O", "18f", 0.0038, 0.7531, 0.0832], ["O", "18f", 0.0457, 0.2089, 0.4104]]}}, "notes_on_the_results": {"notes": ["Through its 9 O, Ra shares a face with 1 Cd, edges with 3 Ra and 3 B, and corners with 3 Cd and 6 B. Through its 6 O, Cd shares faces with 2 Ra, and corners with 6 Ra and 6 B. Through its 3 O, B shares an edge with 1 Ra, and corners with 2 Ra, 1 Cd and 2 B (B–O–B 124°).", "The relaxed crystal is itself among the listed phases, one built by analogy with a form of Ba₂CdB₆O₁₂.", "No moments survive from a start with parallel spins.", "The band gap is indirect, from a point near k = (0.11, 0.44, 0.67) to Γ. The least direct gap lies at Γ. Here k is in the reciprocal axes of the conventional cell."]}, "run_times": {"relaxation_and_ground_state": ["The learned potential PET-MAD, first guess at the structure, which DFT may not use (21 atoms): 14 s on 4 vCPUs (Intel Xeon).", "r²SCAN single point, 2 runs (21 atoms): 13 s (3×3×3 k-mesh) and 72 s (50 k-points, spin-polarised) on 4 vCPUs (Intel Xeon).", "r²SCAN single point (21 atoms, 162 k-points): 6 s on 16 vCPUs (AMD EPYC).", "r²SCAN relaxation (21 atoms, 50 k-points, 7 steps): 20 s on 16 vCPUs (Intel Xeon).", "r²SCAN single point with band energies (21 atoms, 50 k-points, bands at 41 k-points): 10 s on 16 vCPUs (Intel Xeon).", "r²SCAN single point with band energies (21 atoms, 50 k-points, bands at 11 k-points): 26 s on 4 vCPUs (Intel Xeon).", "r²SCAN+SOC single point with band energies (21 atoms, 3×3×3 k-mesh, bands at 11 k-points): 24 s on 16 vCPUs (AMD EPYC).", "Together these used 24 vCPU-minutes."]}}